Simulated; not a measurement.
{"formula": "K3Ag2MnCl9", "space_group": "P-3m1", "property": "altermagnetism and spin splitting", "method": {"name": "r²SCAN+U+rVV10 (U = 1.7 eV on Mn)", "program": "dft", "known_error": "Its classing of a given order agreed with a second analysis for all 137 antiferromagnets in our tests, so it is as sure as the calculated order and structure."}, "notes": ["The remaining notes are on the crystal's structure and ground state.", "r²SCAN+U+rVV10 can choose the wrong magnetic order, or give one to a crystal that really has none."], "caution": "The crystal's structure or ground state is in some doubt; see the notes after the results.", "values": {"is_altermagnet": false, "largest_spin_moment_within_a_sphere_μB": 4.16}, "structure": {"cell": {"a": 7.074, "c": 8.7}, "sites": [["K", "1a", 0, 0, 0], ["K", "2d", "1/3", "2/3", 0.3258], ["Ag", "2d", "1/3", "2/3", 0.8312], ["Mn", "1b", 0, 0, 0.5], ["Cl", "3e", 0.5, 0, 0], ["Cl", "6i", 0.1622, 0.8378, 0.6605]], "relaxed_in": "r²SCAN+U+rVV10 (U = 1.7 eV on Mn)", "starting_structure": "a calculated one from the Alexandria database"}, "ground_state": {"method": "r²SCAN+U+rVV10", "program": "dft", "energy_above_hull_meV_per_atom": 20, "magnetic_order": "antiferromagnetic"}, "notes_on_the_results": {"notes": ["In the calculated order, spins are parallel out to 7.07 Å, and opposed in all of the Mn–Mn pairs at 8.70 Å and in all at 11.21 Å. The real crystal's pattern can be another.", "It isn't an altermagnet, since a translation takes one spin's atoms to the other's, which makes the two spins' bands the same at every k-point. None of the orders that were searched is one.", "The remaining notes are on the crystal's structure and ground state.", "The ground state's Fermi level lies about 0.6 eV below a gap of about 2.9 eV, with 4 holes between them for every 30 atoms.", "The crystal comes out as a metal with its U, which suits insulators: a U favours moments, and an order of charges or orbitals that would open a gap can be missed."]}}